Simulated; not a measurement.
{"formula": "Lu2TiO5", "space_group": "Pnma", "property": "effective masses", "method": {"name": "r²SCAN without spin–orbit coupling or phonons, as the bare bands' conductivity masses, averaged over each edge's carriers at 300 K", "program": "The DFT code and BoltzTraP2 26.3.1", "known_error": "In our tests against HSE06 with spin–orbit coupling, r²SCAN's mean masses were 8% off for the electrons of 12 semiconductors and 13% off for the holes of nine, which were mostly too light."}, "notes": ["A carrier's mass is the harmonic mean over directions.", "The distance to the next band is the least at one k-point, among the states within 0.1 eV of the edge.", "r²SCAN puts lutetium's filled 4f level too high, so it may form the valence top here or mix into it, where a real crystal's doesn't.", "Values are capped at 50 mₑ. A heavier mass is only rough, and the interpolation's noise can make it far too light.", "Coordinates of k are in the reciprocal axes of the conventional cell.", "The remaining notes are on the crystal's structure and ground state.", "In a wide-gap oxide of Ti, V, Nb, Ta, Mo or W, the gap in r²SCAN is typically 0 to 15% below the measured edge of absorption, by our tests."], "caution": "The crystal's structure or ground state is in some doubt; see the notes after the results.", "structure": {"cell": {"a": 10.167, "b": 3.612, "c": 11.136}, "sites": [["Lu", "4c", 0.1203, 0.25, 0.2249], ["Lu", "4c", 0.1354, 0.25, 0.556], ["Ti", "4c", 0.1692, 0.25, 0.883], ["O", "4c", 0.2246, 0.25, 0.0458], ["O", "4c", 0.2504, 0.25, 0.7295], ["O", "4c", 0.2635, 0.25, 0.3856], ["O", "4c", 0.4947, 0.25, 0.106], ["O", "4c", 0.4991, 0.25, 0.6523]], "relaxed_in": "r²SCAN", "starting_structure": "a calculated one from the Materials Project"}, "values": {"electron_mass_mₑ": 2.6, "electron_masses_by_direction_mₑ": {"along b": 1.7, "along c": 1.8, "along a": "over 50"}, "electron_density_of_states_mass_mₑ": 5.1, "effective_density_of_conduction_states_at_300_K_per_cm3": 2.9e+20, "conduction_bottom_at": "Γ", "distance_to_the_next_conduction_band_eV": 0.0, "hole_mass_mₑ": 2.3, "hole_masses_by_direction_mₑ": {"along b": 1.5, "along c": 1.6, "along a": 26}, "hole_density_of_states_mass_mₑ": 5.9, "effective_density_of_valence_states_at_300_K_per_cm3": 3.6e+20, "valence_top_at": "near k = (0, 0.38, 0)", "distance_to_the_next_valence_band_eV": 0.0}, "ground_state": {"method": "r²SCAN", "program": "dft", "energy_above_hull_meV_per_atom": 0, "magnetic_order": "none"}, "notes_on_the_results": {"notes": ["Electrons, whose edge lies at Γ: 1.71 mₑ along b, 1.78 along c and 340 along a, with a harmonic mean of 2.61. Their density-of-states mass, with all bands and valleys, is 5.13 mₑ. At the edge's own wavevector, the next band lies 0.01 eV higher. Among the states within 0.1 eV of the edge, that vertical distance falls to zero.", "The remaining notes are on the crystal's structure and ground state.", "Learned potentials relaxed some other structures of this formula and put them higher, and DFT didn't calculate them, so one may still be lower."]}, "run_times": {"this_property": ["r²SCAN single point with band energies, 6 runs (32 atoms, 24 k-points): from 15 s (bands at 36 k-points) to 76 s (bands at 320 k-points) on 16 vCPUs (AMD EPYC), summing to 4.3 min.", "r²SCAN single point with band energies (32 atoms, 24 k-points, bands at 2 k-points): 17 s on 4 vCPUs (AMD EPYC).", "BoltzTraP2, band interpolation and Boltzmann transport (32 atoms, 14 bands, 517 irreducible k-points): 16 s on 4 vCPUs (AMD EPYC).", "Together these used 71 vCPU-minutes."]}}